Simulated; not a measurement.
{"series": "A free film of tetragonal (P4₂/nmc) ZrO2 with (112) faces, 8 layers of cations thick, at its crystal's own lattice, with n × (H2O taken up) on each face of the cell", "what_changes": "the number n", "about": "These values are gathered from the members' own records, and the series may have further members that aren't given here. A pair of members is compared in the methods that have both. The methods disagree on it if two put it in opposite orders, each by more than any stated margin, and it's otherwise too close to tell if one is within that margin. Signs are counted likewise. A percentage is null where the mean size is within the margin. Agreement between methods doesn't show that they're right.", "quantities": [{"quantity": "the mean surface energy of its two faces, against free H2O at 0 K, in J/m²", "methods_and_checks": ["Single points, in VASP unless another code is named, on r²SCAN+rVV10 structures that the learned potential PET-MAD searched, at 0 K with static nuclei. One-shot HSE06 is HSE06's energy and levels on r²SCAN+rVV10's orbitals, without self-consistency. r²SCAN+rVV10's adsorption energies of water, with no vibrations, against 10 heats measured on oxides' powders: 39% off on average (our mark is 25%), and 10 are too large in size; the changes between them are 59% off (mark 50%), and 26 of 33 go the right way. This missed our marks. r²SCAN+rVV10's adsorption energies of water and ammonia, with no vibrations, against 6 from thermal desorption off single faces of TiO2 and MgO: 24% off on average (our mark is 25%), and 5 are too large in size; the changes between them are 40% off (mark 50%), and 6 of 6 go the right way. This met our marks. r²SCAN+rVV10's surface energies with water, against 7 measured on powders: 62% off on average (our mark is 25%), and 0 are too large in size; the changes between them are 92% off (mark 50%), and 13 of 17 go the right way. This missed our marks. A search with twice the effort, from another seed, found a lower form, by over 0.02 J/m², in 3 of 34 films with an ending or moved ions that keep their phase. The largest gain was 0.09 J/m², or 8% of their mean surface energy. The records give the forms so found, but a film with no such start may have missed as much."], "members": [{"member": "n = 1", "note": "A film that we count as having left this phase is 0.03 J/m² lower in r²SCAN+rVV10. The bare film that its change counts from is only metastable, 0.11 J/m² over one that has left the phase, in r²SCAN+rVV10.", "r²SCAN+rVV10": 0.908, "r²SCAN": 0.698, "PBEsol": 0.635, "LDA": 0.767, "one-shot HSE06": 0.59}, {"member": "n = 2", "note": "A film that we count as having left this phase is 0.10 J/m² lower in r²SCAN+rVV10. Any faces with which it leaves its phase are passed over, so its faces needn't be those that it has at other thicknesses. The bare film that its change counts from is only metastable, 0.11 J/m² over one that has left the phase, in r²SCAN+rVV10.", "r²SCAN+rVV10": 0.227, "r²SCAN": 0.094, "PBEsol": 0.12, "LDA": 0.082, "one-shot HSE06": 0.094}, {"member": "n = 3", "note": "A film that we count as having left this phase is 0.22 J/m² lower in r²SCAN+rVV10. Any faces with which it leaves its phase are passed over, so its faces needn't be those that it has at other thicknesses. The bare film that its change counts from is only metastable, 0.11 J/m² over one that has left the phase, in r²SCAN+rVV10. Some of its molecules are on no cation, and its levels depend on how those are turned, so they aren't compared.", "r²SCAN+rVV10": -0.182, "r²SCAN": -0.262, "PBEsol": -0.276, "LDA": -0.47, "one-shot HSE06": -0.211}, {"member": "n = 4", "note": "A film that we count as having left this phase is 0.14 J/m² lower in r²SCAN+rVV10. Any faces with which it leaves its phase are passed over, so its faces needn't be those that it has at other thicknesses. The bare film that its change counts from is only metastable, 0.11 J/m² over one that has left the phase, in r²SCAN+rVV10.", "r²SCAN+rVV10": -0.623, "r²SCAN": -0.609, "PBEsol": -0.645, "LDA": -1.086, "one-shot HSE06": -0.393}, {"member": "n = 5", "note": "A film that we count as having left this phase is 0.19 J/m² lower in r²SCAN+rVV10. Any faces with which it leaves its phase are passed over, so its faces needn't be those that it has at other thicknesses. The bare film that its change counts from is only metastable, 0.11 J/m² over one that has left the phase, in r²SCAN+rVV10. Some of its molecules are on no cation, and its levels depend on how those are turned, so they aren't compared.", "r²SCAN+rVV10": -0.84, "r²SCAN": -0.782, "PBEsol": -0.827, "LDA": -1.39, "one-shot HSE06": -0.518}], "agreement": {"margin": 0.02, "all methods": {"on_each_member's_sign": {"agree": 5, "disagree": 0}, "on_each_pair's_order": {"agree": 10, "disagree": 0}}, "r²SCAN against r²SCAN+rVV10": {"on_each_member's_sign": {"agree": 5, "disagree": 0}, "on_each_pair's_order": {"agree": 10, "disagree": 0}, "mean_difference": -0.0702, "mean_absolute_difference_as_percent_of_the_mean_size": 17.8, "mean_absolute_difference_in_changes_between_members_as_percent_of_their_mean_size": 15.7}, "PBEsol against r²SCAN+rVV10": {"on_each_member's_sign": {"agree": 5, "disagree": 0}, "on_each_pair's_order": {"agree": 10, "disagree": 0}, "mean_difference": -0.0966, "mean_absolute_difference_as_percent_of_the_mean_size": 18.3, "mean_absolute_difference_in_changes_between_members_as_percent_of_their_mean_size": 15.1}, "LDA against r²SCAN+rVV10": {"on_each_member's_sign": {"agree": 5, "disagree": 0}, "on_each_pair's_order": {"agree": 10, "disagree": 0}, "mean_difference": -0.317, "mean_absolute_difference_as_percent_of_the_mean_size": 57.1, "mean_absolute_difference_in_changes_between_members_as_percent_of_their_mean_size": 26.1}, "one-shot HSE06 against r²SCAN+rVV10": {"on_each_member's_sign": {"agree": 5, "disagree": 0}, "on_each_pair's_order": {"agree": 10, "disagree": 0}, "mean_difference": 0.0144, "mean_absolute_difference_as_percent_of_the_mean_size": 37.1, "mean_absolute_difference_in_changes_between_members_as_percent_of_their_mean_size": 37.8}}}, {"quantity": "the film's energy over the compound's usual crystal, against free H2O at 0 K, in meV per cation", "methods_and_checks": ["Single points, in VASP unless another code is named, on r²SCAN+rVV10 structures that the learned potential PET-MAD searched, at 0 K with static nuclei. One-shot HSE06 is HSE06's energy and levels on r²SCAN+rVV10's orbitals, without self-consistency. r²SCAN+rVV10's adsorption energies of water, with no vibrations, against 10 heats measured on oxides' powders: 39% off on average (our mark is 25%), and 10 are too large in size; the changes between them are 59% off (mark 50%), and 26 of 33 go the right way. This missed our marks. r²SCAN+rVV10's adsorption energies of water and ammonia, with no vibrations, against 6 from thermal desorption off single faces of TiO2 and MgO: 24% off on average (our mark is 25%), and 5 are too large in size; the changes between them are 40% off (mark 50%), and 6 of 6 go the right way. This met our marks. r²SCAN+rVV10's surface energies with water, against 7 measured on powders: 62% off on average (our mark is 25%), and 0 are too large in size; the changes between them are 92% off (mark 50%), and 13 of 17 go the right way. This missed our marks. A search with twice the effort, from another seed, found a lower form, by over 0.02 J/m², in 3 of 34 films with an ending or moved ions that keep their phase. The largest gain was 0.09 J/m², or 8% of their mean surface energy. The records give the forms so found, but a film with no such start may have missed as much."], "members": [{"member": "n = 1", "note": "A film that we count as having left this phase is 0.03 J/m² lower in r²SCAN+rVV10. The bare film that its change counts from is only metastable, 0.11 J/m² over one that has left the phase, in r²SCAN+rVV10.", "r²SCAN+rVV10": 322.9, "r²SCAN": 281.1, "PBEsol": 261.8, "LDA": 276.2, "one-shot HSE06": 266.8}, {"member": "n = 2", "note": "A film that we count as having left this phase is 0.10 J/m² lower in r²SCAN+rVV10. Any faces with which it leaves its phase are passed over, so its faces needn't be those that it has at other thicknesses. The bare film that its change counts from is only metastable, 0.11 J/m² over one that has left the phase, in r²SCAN+rVV10.", "r²SCAN+rVV10": 126.3, "r²SCAN": 106.8, "PBEsol": 113.2, "LDA": 78.3, "one-shot HSE06": 123.9}, {"member": "n = 3", "note": "A film that we count as having left this phase is 0.22 J/m² lower in r²SCAN+rVV10. Any faces with which it leaves its phase are passed over, so its faces needn't be those that it has at other thicknesses. The bare film that its change counts from is only metastable, 0.11 J/m² over one that has left the phase, in r²SCAN+rVV10. Some of its molecules are on no cation, and its levels depend on how those are turned, so they aren't compared.", "r²SCAN+rVV10": 8.2, "r²SCAN": 4.1, "PBEsol": -1.1, "LDA": -80.7, "one-shot HSE06": 35.7}, {"member": "n = 4", "note": "A film that we count as having left this phase is 0.14 J/m² lower in r²SCAN+rVV10. Any faces with which it leaves its phase are passed over, so its faces needn't be those that it has at other thicknesses. The bare film that its change counts from is only metastable, 0.11 J/m² over one that has left the phase, in r²SCAN+rVV10.", "r²SCAN+rVV10": -118.9, "r²SCAN": -96.0, "PBEsol": -107.6, "LDA": -258.7, "one-shot HSE06": -16.8}, {"member": "n = 5", "note": "A film that we count as having left this phase is 0.19 J/m² lower in r²SCAN+rVV10. Any faces with which it leaves its phase are passed over, so its faces needn't be those that it has at other thicknesses. The bare film that its change counts from is only metastable, 0.11 J/m² over one that has left the phase, in r²SCAN+rVV10. Some of its molecules are on no cation, and its levels depend on how those are turned, so they aren't compared.", "r²SCAN+rVV10": -181.4, "r²SCAN": -145.7, "PBEsol": -159.9, "LDA": -346.3, "one-shot HSE06": -52.9}], "agreement": {"margin": 3.0, "all methods": {"on_each_member's_sign": {"agree": 4, "disagree": 1}, "on_each_pair's_order": {"agree": 10, "disagree": 0}}, "r²SCAN against r²SCAN+rVV10": {"on_each_member's_sign": {"agree": 5, "disagree": 0}, "on_each_pair's_order": {"agree": 10, "disagree": 0}, "mean_difference": -1.36, "mean_absolute_difference_as_percent_of_the_mean_size": 16.4, "mean_absolute_difference_in_changes_between_members_as_percent_of_their_mean_size": 15.7}, "PBEsol against r²SCAN+rVV10": {"on_each_member's_sign": {"agree": 4, "disagree": 0, "too_close_to_tell": 1}, "on_each_pair's_order": {"agree": 10, "disagree": 0}, "mean_difference": -10.1, "mean_absolute_difference_as_percent_of_the_mean_size": 15.3, "mean_absolute_difference_in_changes_between_members_as_percent_of_their_mean_size": 15.1}, "LDA against r²SCAN+rVV10": {"on_each_member's_sign": {"agree": 4, "disagree": 1}, "on_each_pair's_order": {"agree": 10, "disagree": 0}, "mean_difference": -97.7, "mean_absolute_difference_as_percent_of_the_mean_size": 64.4, "mean_absolute_difference_in_changes_between_members_as_percent_of_their_mean_size": 26.2}, "one-shot HSE06 against r²SCAN+rVV10": {"on_each_member's_sign": {"agree": 5, "disagree": 0}, "on_each_pair's_order": {"agree": 10, "disagree": 0}, "mean_difference": 39.9, "mean_absolute_difference_as_percent_of_the_mean_size": 41.8, "mean_absolute_difference_in_changes_between_members_as_percent_of_their_mean_size": 37.8}}}, {"quantity": "the film's gap, in eV", "methods_and_checks": ["Single points, in VASP unless another code is named, on r²SCAN+rVV10 structures that the learned potential PET-MAD searched, at 0 K with static nuclei. One-shot HSE06 is HSE06's energy and levels on r²SCAN+rVV10's orbitals, without self-consistency. The crystals' ionisation energies in HSE06, one-shot or self-consistent, against 9 from photoemission on oxides and GaN: 7% off on average (our mark is 10%), and 3 are too large in size; the changes between them are 71% off (mark 50%), and 24 of 27 go the right way. This missed our marks. A search with twice the effort, from another seed, found a lower form, by over 0.02 J/m², in 3 of 34 films with an ending or moved ions that keep their phase. The largest gain was 0.09 J/m², or 8% of their mean surface energy. The records give the forms so found, but a film with no such start may have missed as much. With hydrogen on the faces, the levels depend on which of several nearly tied arrangements is lowest. In 33 of our first 94 watered films with several forms, those within 0.1 eV of each other differed by over 0.5 eV in the vacuum's step, and by up to 1.9 eV, or 30% of an ionisation energy. One-shot gaps are wider than self-consistent ones by 10% in TiO2, 32% in CeO2, and within 5% of them in our other compounds that had both."], "members": [{"member": "n = 1", "note": "A film that we count as having left this phase is 0.03 J/m² lower in r²SCAN+rVV10. The bare film that its change counts from is only metastable, 0.11 J/m² over one that has left the phase, in r²SCAN+rVV10.", "r²SCAN+rVV10": 4.46, "one-shot HSE06": 5.72}, {"member": "n = 2", "note": "A film that we count as having left this phase is 0.10 J/m² lower in r²SCAN+rVV10. Any faces with which it leaves its phase are passed over, so its faces needn't be those that it has at other thicknesses. The bare film that its change counts from is only metastable, 0.11 J/m² over one that has left the phase, in r²SCAN+rVV10.", "r²SCAN+rVV10": 4.75, "one-shot HSE06": 5.97}, {"member": "n = 3", "note": "A film that we count as having left this phase is 0.22 J/m² lower in r²SCAN+rVV10. Any faces with which it leaves its phase are passed over, so its faces needn't be those that it has at other thicknesses. The bare film that its change counts from is only metastable, 0.11 J/m² over one that has left the phase, in r²SCAN+rVV10. Some of its molecules are on no cation, and its levels depend on how those are turned, so they aren't compared."}, {"member": "n = 4", "note": "A film that we count as having left this phase is 0.14 J/m² lower in r²SCAN+rVV10. Any faces with which it leaves its phase are passed over, so its faces needn't be those that it has at other thicknesses. The bare film that its change counts from is only metastable, 0.11 J/m² over one that has left the phase, in r²SCAN+rVV10.", "r²SCAN+rVV10": 4.75, "one-shot HSE06": 5.98}, {"member": "n = 5", "note": "A film that we count as having left this phase is 0.19 J/m² lower in r²SCAN+rVV10. Any faces with which it leaves its phase are passed over, so its faces needn't be those that it has at other thicknesses. The bare film that its change counts from is only metastable, 0.11 J/m² over one that has left the phase, in r²SCAN+rVV10. Some of its molecules are on no cation, and its levels depend on how those are turned, so they aren't compared."}], "agreement": {"margin": 0.05, "one-shot HSE06 against r²SCAN+rVV10": {"on_each_member's_sign": {"agree": 3, "disagree": 0}, "on_each_pair's_order": {"agree": 2, "disagree": 0, "too_close_to_tell": 1}, "mean_difference": 1.24, "mean_absolute_difference_as_percent_of_the_mean_size": 26.6, "mean_absolute_difference_in_changes_between_members_as_percent_of_their_mean_size": 13.8}}}, {"quantity": "the crystal's ionisation energy through the film's faces, as their mean, in eV", "methods_and_checks": ["Single points, in VASP unless another code is named, on r²SCAN+rVV10 structures that the learned potential PET-MAD searched, at 0 K with static nuclei. One-shot HSE06 is HSE06's energy and levels on r²SCAN+rVV10's orbitals, without self-consistency. The crystals' ionisation energies in HSE06, one-shot or self-consistent, against 9 from photoemission on oxides and GaN: 7% off on average (our mark is 10%), and 3 are too large in size; the changes between them are 71% off (mark 50%), and 24 of 27 go the right way. This missed our marks. A search with twice the effort, from another seed, found a lower form, by over 0.02 J/m², in 3 of 34 films with an ending or moved ions that keep their phase. The largest gain was 0.09 J/m², or 8% of their mean surface energy. The records give the forms so found, but a film with no such start may have missed as much. With hydrogen on the faces, the levels depend on which of several nearly tied arrangements is lowest. In 33 of our first 94 watered films with several forms, those within 0.1 eV of each other differed by over 0.5 eV in the vacuum's step, and by up to 1.9 eV, or 30% of an ionisation energy. One-shot gaps are wider than self-consistent ones by 10% in TiO2, 32% in CeO2, and within 5% of them in our other compounds that had both."], "members": [{"member": "n = 1", "note": "A film that we count as having left this phase is 0.03 J/m² lower in r²SCAN+rVV10. The bare film that its change counts from is only metastable, 0.11 J/m² over one that has left the phase, in r²SCAN+rVV10.", "r²SCAN+rVV10": 7.67, "one-shot HSE06": 8.39}, {"member": "n = 2", "note": "A film that we count as having left this phase is 0.10 J/m² lower in r²SCAN+rVV10. Any faces with which it leaves its phase are passed over, so its faces needn't be those that it has at other thicknesses. The bare film that its change counts from is only metastable, 0.11 J/m² over one that has left the phase, in r²SCAN+rVV10.", "r²SCAN+rVV10": 6.98, "one-shot HSE06": 7.7}, {"member": "n = 3", "note": "A film that we count as having left this phase is 0.22 J/m² lower in r²SCAN+rVV10. Any faces with which it leaves its phase are passed over, so its faces needn't be those that it has at other thicknesses. The bare film that its change counts from is only metastable, 0.11 J/m² over one that has left the phase, in r²SCAN+rVV10. Some of its molecules are on no cation, and its levels depend on how those are turned, so they aren't compared."}, {"member": "n = 4", "note": "A film that we count as having left this phase is 0.14 J/m² lower in r²SCAN+rVV10. Any faces with which it leaves its phase are passed over, so its faces needn't be those that it has at other thicknesses. The bare film that its change counts from is only metastable, 0.11 J/m² over one that has left the phase, in r²SCAN+rVV10.", "r²SCAN+rVV10": 6.36, "one-shot HSE06": 7.08}, {"member": "n = 5", "note": "A film that we count as having left this phase is 0.19 J/m² lower in r²SCAN+rVV10. Any faces with which it leaves its phase are passed over, so its faces needn't be those that it has at other thicknesses. The bare film that its change counts from is only metastable, 0.11 J/m² over one that has left the phase, in r²SCAN+rVV10. Some of its molecules are on no cation, and its levels depend on how those are turned, so they aren't compared."}], "agreement": {"margin": 0.05, "one-shot HSE06 against r²SCAN+rVV10": {"on_each_member's_sign": {"agree": 3, "disagree": 0}, "on_each_pair's_order": {"agree": 3, "disagree": 0}, "mean_difference": 0.72, "mean_absolute_difference_as_percent_of_the_mean_size": 10.3, "mean_absolute_difference_in_changes_between_members_as_percent_of_their_mean_size": 0.0}}}, {"quantity": "the energy of the change from the bare film, against free H2O at 0 K, in eV for each (H2O taken up)", "methods_and_checks": ["Single points, in VASP unless another code is named, on r²SCAN+rVV10 structures that the learned potential PET-MAD searched, at 0 K with static nuclei. One-shot HSE06 is HSE06's energy and levels on r²SCAN+rVV10's orbitals, without self-consistency. r²SCAN+rVV10's adsorption energies of water, with no vibrations, against 10 heats measured on oxides' powders: 39% off on average (our mark is 25%), and 10 are too large in size; the changes between them are 59% off (mark 50%), and 26 of 33 go the right way. This missed our marks. r²SCAN+rVV10's adsorption energies of water and ammonia, with no vibrations, against 6 from thermal desorption off single faces of TiO2 and MgO: 24% off on average (our mark is 25%), and 5 are too large in size; the changes between them are 40% off (mark 50%), and 6 of 6 go the right way. This met our marks. r²SCAN+rVV10's surface energies with water, against 7 measured on powders: 62% off on average (our mark is 25%), and 0 are too large in size; the changes between them are 92% off (mark 50%), and 13 of 17 go the right way. This missed our marks. A search with twice the effort, from another seed, found a lower form, by over 0.02 J/m², in 3 of 34 films with an ending or moved ions that keep their phase. The largest gain was 0.09 J/m², or 8% of their mean surface energy. The records give the forms so found, but a film with no such start may have missed as much."], "members": [{"member": "n = 1", "note": "A film that we count as having left this phase is 0.03 J/m² lower in r²SCAN+rVV10. The bare film that its change counts from is only metastable, 0.11 J/m² over one that has left the phase, in r²SCAN+rVV10.", "r²SCAN+rVV10": -2.31, "r²SCAN": -2.212, "PBEsol": -2.147, "LDA": -2.468, "one-shot HSE06": -2.177}, {"member": "n = 2", "note": "A film that we count as having left this phase is 0.10 J/m² lower in r²SCAN+rVV10. Any faces with which it leaves its phase are passed over, so its faces needn't be those that it has at other thicknesses. The bare film that its change counts from is only metastable, 0.11 J/m² over one that has left the phase, in r²SCAN+rVV10.", "r²SCAN+rVV10": -1.942, "r²SCAN": -1.803, "PBEsol": -1.668, "LDA": -2.026, "one-shot HSE06": -1.66}, {"member": "n = 3", "note": "A film that we count as having left this phase is 0.22 J/m² lower in r²SCAN+rVV10. Any faces with which it leaves its phase are passed over, so its faces needn't be those that it has at other thicknesses. The bare film that its change counts from is only metastable, 0.11 J/m² over one that has left the phase, in r²SCAN+rVV10. Some of its molecules are on no cation, and its levels depend on how those are turned, so they aren't compared.", "r²SCAN+rVV10": -1.609, "r²SCAN": -1.476, "PBEsol": -1.417, "LDA": -1.774, "one-shot HSE06": -1.342}, {"member": "n = 4", "note": "A film that we count as having left this phase is 0.14 J/m² lower in r²SCAN+rVV10. Any faces with which it leaves its phase are passed over, so its faces needn't be those that it has at other thicknesses. The bare film that its change counts from is only metastable, 0.11 J/m² over one that has left the phase, in r²SCAN+rVV10.", "r²SCAN+rVV10": -1.461, "r²SCAN": -1.307, "PBEsol": -1.275, "LDA": -1.687, "one-shot HSE06": -1.111}, {"member": "n = 5", "note": "A film that we count as having left this phase is 0.19 J/m² lower in r²SCAN+rVV10. Any faces with which it leaves its phase are passed over, so its faces needn't be those that it has at other thicknesses. The bare film that its change counts from is only metastable, 0.11 J/m² over one that has left the phase, in r²SCAN+rVV10. Some of its molecules are on no cation, and its levels depend on how those are turned, so they aren't compared.", "r²SCAN+rVV10": -1.269, "r²SCAN": -1.125, "PBEsol": -1.104, "LDA": -1.49, "one-shot HSE06": -0.947}], "agreement": {"margin": 0.03, "all methods": {"on_each_member's_sign": {"agree": 5, "disagree": 0}, "on_each_pair's_order": {"agree": 10, "disagree": 0}}, "r²SCAN against r²SCAN+rVV10": {"on_each_member's_sign": {"agree": 5, "disagree": 0}, "on_each_pair's_order": {"agree": 10, "disagree": 0}, "mean_difference": 0.134, "mean_absolute_difference_as_percent_of_the_mean_size": 7.8, "mean_absolute_difference_in_changes_between_members_as_percent_of_their_mean_size": 4.8}, "PBEsol against r²SCAN+rVV10": {"on_each_member's_sign": {"agree": 5, "disagree": 0}, "on_each_pair's_order": {"agree": 10, "disagree": 0}, "mean_difference": 0.196, "mean_absolute_difference_as_percent_of_the_mean_size": 11.4, "mean_absolute_difference_in_changes_between_members_as_percent_of_their_mean_size": 9.7}, "LDA against r²SCAN+rVV10": {"on_each_member's_sign": {"agree": 5, "disagree": 0}, "on_each_pair's_order": {"agree": 10, "disagree": 0}, "mean_difference": -0.171, "mean_absolute_difference_as_percent_of_the_mean_size": 9.9, "mean_absolute_difference_in_changes_between_members_as_percent_of_their_mean_size": 13.5}, "one-shot HSE06 against r²SCAN+rVV10": {"on_each_member's_sign": {"agree": 5, "disagree": 0}, "on_each_pair's_order": {"agree": 10, "disagree": 0}, "mean_difference": 0.271, "mean_absolute_difference_as_percent_of_the_mean_size": 15.8, "mean_absolute_difference_in_changes_between_members_as_percent_of_their_mean_size": 19.1}}}, {"quantity": "the mean surface stress, in N/m", "methods_and_checks": ["Single points, in VASP unless another code is named, on r²SCAN+rVV10 structures that the learned potential PET-MAD searched, at 0 K with static nuclei. One-shot HSE06 is HSE06's energy and levels on r²SCAN+rVV10's orbitals, without self-consistency. It hasn't been checked against measurements. A search with twice the effort, from another seed, found a lower form, by over 0.02 J/m², in 3 of 34 films with an ending or moved ions that keep their phase. The largest gain was 0.09 J/m², or 8% of their mean surface energy. The records give the forms so found, but a film with no such start may have missed as much."], "members": [{"member": "n = 1", "note": "A film that we count as having left this phase is 0.03 J/m² lower in r²SCAN+rVV10. The bare film that its change counts from is only metastable, 0.11 J/m² over one that has left the phase, in r²SCAN+rVV10.", "r²SCAN+rVV10": 0.52}, {"member": "n = 2", "note": "A film that we count as having left this phase is 0.10 J/m² lower in r²SCAN+rVV10. Any faces with which it leaves its phase are passed over, so its faces needn't be those that it has at other thicknesses. The bare film that its change counts from is only metastable, 0.11 J/m² over one that has left the phase, in r²SCAN+rVV10.", "r²SCAN+rVV10": 0.38}, {"member": "n = 3", "note": "A film that we count as having left this phase is 0.22 J/m² lower in r²SCAN+rVV10. Any faces with which it leaves its phase are passed over, so its faces needn't be those that it has at other thicknesses. The bare film that its change counts from is only metastable, 0.11 J/m² over one that has left the phase, in r²SCAN+rVV10. Some of its molecules are on no cation, and its levels depend on how those are turned, so they aren't compared.", "r²SCAN+rVV10": -0.2}, {"member": "n = 4", "note": "A film that we count as having left this phase is 0.14 J/m² lower in r²SCAN+rVV10. Any faces with which it leaves its phase are passed over, so its faces needn't be those that it has at other thicknesses. The bare film that its change counts from is only metastable, 0.11 J/m² over one that has left the phase, in r²SCAN+rVV10.", "r²SCAN+rVV10": 1.11}, {"member": "n = 5", "note": "A film that we count as having left this phase is 0.19 J/m² lower in r²SCAN+rVV10. Any faces with which it leaves its phase are passed over, so its faces needn't be those that it has at other thicknesses. The bare film that its change counts from is only metastable, 0.11 J/m² over one that has left the phase, in r²SCAN+rVV10. Some of its molecules are on no cation, and its levels depend on how those are turned, so they aren't compared.", "r²SCAN+rVV10": -0.1}]}]}